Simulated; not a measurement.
{"step": "Mo(CH3)Cp2Cl* + H* → MoCp2Cl* + CH4*", "abbreviations": {"Cp": "cyclopentadienyl, C5H5"}, "face": "Mo(110)", "about": "Part of a network of reactions for the thermal atomic layer deposition of Mo on itself. The slab was cut from the crystal at rev-vdW-DF2's lattice (a = 3.149 Å), and is 6.7 Å thick, with its lowest 50% of atoms held. In rev-vdW-DF2's tests of this slab with Cl, CO and an adatom, a finer k-mesh than the energies' moved an energy of adsorption by up to 0.03 eV (1.5%), a wider cell (where the site was the same) by 0.02 eV (0.8%), and more held layers by 0.02 eV (0.9%), where the percentages are of those energies' mean size. ", "method": "Plane-wave PAW DFT in our DFT code. rev-vdW-DF2 made the structures and vibrations, from starts that learned potentials proposed, and r²SCAN+rVV10, optB88-vdW and RPBE are single points on those structures. optB88-vdW is close kin to rev-vdW-DF2, so their agreement shows little, and RPBE has no dispersion, so it binds large fragments too weakly. A star marks what is adsorbed. Each fragment is alone in its cell on a clean face, where a film that grows is crowded and rough. Energies are electronic, with no zero-point energy unless they say so. The slab is Mo100, with its lowest 50 atoms held, in a cell of 1.75 nm² by 25 Å, with a dipole correction. Its k-mesh is 2×2 shifted for structures and 3×3 for energies, which are extrapolated from a Gaussian smearing of 0.2 eV. Each energy had a search for lower electronic states. rev-vdW-DF2's also tested for a magnet, and the other methods have spin only where it found one. Wavenumbers are with the slab held still, so by the reduced mass the stretch of a bond to one of its atoms is too low, by up to about half where that atom is much the lighter. Reactants and products are each at their lowest found, and apart, from runs that aren't among those timed here. Atoms count as bonded within 1.22 times the sum of their covalent radii plus 0.1 Å, and hollows of different stacking aren't told apart.", "search": "The learned potential PET-MAD began 18 scans and 40 guesses with the bonds half made, and refined the lowest, which it also tried at 24 other places. Another learned potential climbed from 32 copies of the lowest tops. A second search began from a low pose of Mo(CH3)Cp2Cl* that DFT had relaxed. DFT tried 3 of the lowest paths, and a lower one may exist. Moves between sites and conformers are taken to be faster than the step. One calculator jumped between all these structures, which is the likely cause of any warning on its trajectory's energy.", "known_errors": ["Against 15 barriers of small molecules on Ru, Rh, Ir and NiAl, derived from measurements (three are those of functionals that match molecular beams, one of them RPBE), the mean absolute error was 0.41 eV (46% of the mean size) in rev-vdW-DF2, 0.50 (55%) in r²SCAN+rVV10, 0.35 (39%) in optB88-vdW and 0.16 (18%) in RPBE. On average rev-vdW-DF2 put the 7 from the gas 0.56 eV (77%) too low, the 5 splittings on the surface 0.29 eV (31%) too low and the 3 recombinations 0.28 eV (22%) too high. In rev-vdW-DF2, 29 differences between them of over 0.2 eV (0.87 on average) were 58% off, and 86% had the right sign. So rev-vdW-DF2 missed our pass mark (0.2 eV and 25%, with differences under 50% off and 85% right in sign). RPBE met it. Trends between faces are barely tested. No measured case had a halogen, a precursor or a large ligand, or was on Mo or a silicide.", "In all 26 whole reactions that were checked against tabulated enthalpies (of metal halides, carbonyls and RuO₄), all four methods put the way from the gaseous precursor to the film too far uphill, by a mean 1.6 to 1.9 eV a molecule (47% to 57% of the mean size). Their spread doesn't show this error, and how it's shared among the steps is unknown.", "A random 162 steps were searched again on PET-MAD alone, about three times as hard and from another seed. In rev-vdW-DF2 its top was over 0.1 eV lower (about 14% of a typical barrier) in 24, and that much higher in 11. Only 10 of the lower ones were converged saddles that lead to the products, and those were at most 0.5 eV lower.", "As a test of the program alone, VASP made r²SCAN+rVV10 single points on the same structures for 1099 steps of smaller fragments without spin. Its barriers differed from our DFT code's by a mean 0.004 eV (0.6% of their mean size), and by at most 0.03."], "outcome": "The top is a saddle that was converged on DFT's forces, with a negative curvature along its mode. DFT relaxations from its two sides gave the structures before and after it. Those could stop at 0.05 eV/Å, so either may be a shelf and no true minimum.", "top_above_the_reactants_eV": {"rev-vdW-DF2": 2.23, "r²SCAN+rVV10": 2.38, "optB88-vdW": 2.2, "RPBE": 2.24, "range": "0.18 eV, 8% of their mean size (0.18 eV without RPBE)"}, "reaction_energy_eV": {"rev-vdW-DF2": 0.42, "r²SCAN+rVV10": 0.57, "optB88-vdW": 0.32, "RPBE": -0.11, "range": "0.68 eV, 192% of their mean size (0.25 eV without RPBE)", "signs": "differ, but only by RPBE's"}, "rates": {"about": "By transition-state theory, at kT/h over the highest in free energy of the top and the two sides, with no tunnelling, diffusion or count of equivalent paths. Where two fragments meet, a constant is per site, and is to be multiplied by both coverages. The adsorbate's atoms vibrate harmonically on a rigid slab, with imaginary modes and those under 50 cm⁻¹ raised to that, which understates the entropy of what is loosely bound.", "°C": [200, 300, 400], "forward": {"rev-vdW-DF2_zero_point_change_to_the_top_eV": 0.01, "rev-vdW-DF2_prefactor_over_the_top_at_300_°C_per_s": "4.6e+12", "log10_rate_constant_per_s": {"rev-vdW-DF2": [-11.3, -7.1, -4.1], "r²SCAN+rVV10": [-12.9, -8.4, -5.2], "optB88-vdW": [-10.9, -6.7, -3.8], "RPBE": [-11.3, -7.1, -4.1], "range": [2.0, 1.7, 1.4], "range_without_RPBE": [2.0, 1.7, 1.4]}}, "backward": {"rev-vdW-DF2_zero_point_change_to_the_top_eV": -0.16, "rev-vdW-DF2_prefactor_over_the_top_at_300_°C_per_s": "3.6e+09", "log10_rate_constant_per_s": {"rev-vdW-DF2": [-8.0, -5.0, -2.8], "r²SCAN+rVV10": [-8.0, -5.0, -2.8], "optB88-vdW": [-8.7, -5.5, -3.3], "RPBE": [-13.7, -9.7, -6.9], "range": [5.7, 4.7, 4.1], "range_without_RPBE": [0.7, 0.5, 0.5]}}}, "in_rev-vdW-DF2": {"apart": {"Mo(CH3)Cp2Cl*": "Mo to 4 Mo; C to 1 Mo (×5); H to 1 Mo; C to 3 Mo; C to 2 Mo (×5); Cl to 2 Mo", "H*": "H to 3 Mo", "MoCp2Cl*": "Mo to 4 Mo; C to 2 Mo (×6); C to 1 Mo (×4); Cl to 3 Mo", "CH4*": "no bond to the slab"}, "along_the_path": {"before": {"eV_against_the_top_on_the_structures_mesh": -0.85, "parting_Mo1–C2_Å": 2.17, "forming_C2–H27_Å": 2.98, "bonded": "Mo to 3 Mo; C to 2 Mo (×3); C to 1 Mo (×5); C to 3 Mo; Cl to 3 Mo; H to 3 Mo"}, "top": {"eV_against_the_top_on_the_structures_mesh": 0.0, "parting_Mo1–C2_Å": 2.3, "forming_C2–H27_Å": 1.49, "bonded": "Mo to 3 Mo; C to 2 Mo (×2); C to 1 Mo (×5); C to 3 Mo (×2); Cl to 3 Mo"}, "after": {"eV_against_the_top_on_the_structures_mesh": -0.72, "parting_Mo1–C2_Å": 4.03, "forming_C2–H27_Å": 1.1, "bonded": "Mo to 3 Mo; C to 2 Mo (×3); C to 1 Mo (×5); C to 3 Mo; Cl to 3 Mo"}}, "at_the_top": {"bonds_to_the_slab_Å": {"Mo1–Mo(s)": [2.44, 2.77, 3.04], "C6–Mo(s)": [2.48, 2.57], "C8–Mo(s)": [2.2], "C10–Mo(s)": [2.4, 2.62, 2.65], "C12–Mo(s)": [2.2], "C14–Mo(s)": [2.31], "C16–Mo(s)": [2.24, 2.38], "C18–Mo(s)": [2.28, 2.52, 2.64], "C20–Mo(s)": [2.44], "C24–Mo(s)": [2.28], "Cl26–Mo(s)": [2.59, 2.63, 2.77]}, "own_bonds_Å": {"Mo1–C2": 2.3, "C6–C8": 1.44, "C8–C10": 1.47, "C10–C12": 1.48, "Mo1–C14": 2.38, "C6–C14": 1.49, "C12–C14": 1.49, "Mo1–H15": 1.97, "C14–H15": 1.15, "C16–C18": 1.52, "Mo1–C20": 2.34, "C18–C20": 1.52, "Mo1–C22": 2.2, "C20–C22": 1.46, "C16–C24": 1.48, "C22–C24": 1.48, "Mo1–Cl26": 2.59, "Mo1–H27": 1.95}, "bader_charge_e": -2.4, "bader_charges_e": {"Mo1": 0.86, "C2": -0.29, "C6": -0.21, "C8": -0.2, "C10": -0.28, "C12": -0.21, "C14": -0.29, "C16": -0.35, "C18": -0.36, "C20": -0.27, "C22": -0.2, "C24": -0.19, "Cl26": -0.61}, "work_function_eV": {"clean": 4.84, "with_it": 3.89}, "d_band_centre_of_the_bonded_atoms_when_clean_eV": -0.2, "largest_move_of_a_slab_atom_Å": 0.2, "wavenumbers_cm-1": "1111i 83 96 102 122 144 161 165 178 191 199 207 214 224 238 246 260 268 278 326 348 371 377 448 486 545 566 585 642 656 664 695 704 724 732 737 746 755 818 845 863 872 882 896 914 919 939 954 959 983 1003 1015 1029 1106 1117 1144 1156 1168 1196 1213 1250 1256 1276 1286 1306 1325 1361 1395 2459 2783 2794 2817 2826 2912 2974 3032 3043 3058 3062 3080 3091", "structure_Å": "Mo1 0.00 0.00 2.25; C2 1.72 1.16 3.24; H3 2.77 0.95 2.98; H4 1.62 2.19 3.61; H5 1.44 0.47 4.07; C6 -0.54 3.40 2.21; H7 0.46 3.60 2.61; C8 -1.57 4.42 2.21; H9 -1.48 5.38 2.71; C10 -2.83 3.72 1.97; H11 -3.79 4.21 2.25; C12 -2.66 2.27 2.21; H13 -3.35 1.75 2.89; C14 -1.18 2.07 2.29; H15 -0.85 1.49 3.22; C16 -2.78 -3.05 1.89; H17 -3.46 -3.84 2.29; C18 -3.25 -1.61 1.86; H19 -4.27 -1.41 2.28; C20 -2.17 -0.82 2.58; H21 -2.54 -0.04 3.25; C22 -1.12 -1.74 2.99; H23 -0.71 -1.71 4.02; C24 -1.39 -3.06 2.39; H25 -1.01 -3.96 2.90; Cl26 1.89 -1.77 2.10; H27 1.26 1.43 1.84; Mo(s) -2.10 -0.64 0.15; Mo(s) 0.65 -0.80 0.04; Mo(s) -0.24 1.85 0.20; Mo(s) -1.20 4.42 0.04; Mo(s) -3.01 1.86 0.09; Mo(s) -3.99 4.44 -0.01; Mo(s) -1.20 -3.40 0.14; Mo(s) -3.92 -3.35 -0.01; Mo(s) -4.80 -0.76 0.07; Mo(s) 1.61 -3.37 0.03; Mo(s) 3.43 -0.81 0.02"}}, "notes": ["Whatever has over nine atoms other than H is in a wider cell than the rest. Each energy is taken against its own cell's clean slab."], "doubts": ["Some of these results are doubtful; see the notes after them."], "notes_on_the_results": {"doubts": ["Mo(CH3)Cp2Cl* has a ring that lies on the slab, and holds its Mo by only one carbon, so it's well on the way to splitting.", "MoCp2Cl* has a ring that lies on the slab, and holds its Mo by only one carbon, so it's well on the way to splitting."]}, "run_times": ["a search for a fragment's poses with the learned potential PET-MAD (126 atoms): 1,187 s on 16 vCPUs (AMD EPYC).", "a search for a step's saddles with the learned potential PET-MAD, 2 runs (127 atoms): 2,616 to 2,841 s each on 16 vCPUs (AMD EPYC, Intel Xeon).", "rev-vdW-DF2 search for a saddle and its ends in our DFT code, with the learned potential PET-MAD choosing the steps (127 atoms): 3,628 s on 16 vCPUs (AMD EPYC).", "rev-vdW-DF2 relaxation of a slab in our DFT code (100 atoms): 112 s on 16 vCPUs (AMD EPYC).", "rev-vdW-DF2 single point on a slab in our DFT code, with a search for lower electronic states, 3 runs (100 to 127 atoms): 64 to 610 s each on 16 vCPUs (AMD EPYC).", "r²SCAN+rVV10 single point on a slab in our DFT code, with a search for lower electronic states, 2 runs (100 to 127 atoms): 253 to 563 s each on 16 vCPUs (AMD EPYC, Intel Xeon).", "optB88-vdW single point on a slab in our DFT code, with a search for lower electronic states, 2 runs (100 to 127 atoms): 78 to 271 s each on 16 vCPUs (AMD EPYC, Intel Xeon).", "RPBE single point on a slab in our DFT code, with a search for lower electronic states, 2 runs (100 to 127 atoms): 63 to 98 s each on 16 vCPUs (AMD EPYC).", "searches for saddles and their ends with a learned potential, and not DFT (127 atoms): 9 s on one shared H100.", "rev-vdW-DF2 force constants of an adsorbate by finite differences in our DFT code, 5 runs (127 atoms): 1,382 to 3,341 s each on 16 vCPUs (AMD EPYC, Intel Xeon)."]}